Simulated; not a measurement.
{"subject": "Diffusion of Ca along the (11-21)[1-100] symmetric tilt boundary of Ru (hcp)", "series": ["Solutes and the host's own atoms diffusing along the (11-21)[1-100] symmetric tilt boundary of Ru (hcp), in which the moving element changes", "Diffusion of Ca along grain boundaries of Ru (hcp), in which the boundary changes", "Diffusion of Ca along the (11-21)[1-100] symmetric tilt boundary of metals, in which the host changes"], "method": "Plane-wave PAW r²SCAN, at a cutoff of 450 eV, with no spin–orbit coupling, zero-point energy, tunnelling or entropy. The periodic cell has 160 sites and one defect, 9.4 Å from its images. Its size is fixed, as are the atoms at its second boundary, 12.9 Å away. The perfect crystal's cell has 96 sites, and meshes that are about as dense. A learned potential proposed the defect's forms and the hops between them, some of several atoms at once, within about 4.5 Å of the boundary. An optimiser of ours then relaxed on r²SCAN's forces the forms that might be lowest, and the forms and saddles of the lowest routes, aiming at 0.03 eV/Å, on 5 k-points and with a Gaussian smearing of 0.25 eV. Those runs had no spin. It passed by those of the host's hops that the potential, corrected by the case's DFT results, put about 0.3 eV or more under their route's top. Hops in which atoms pass from site to site in a ring round the cell were left out. Each relaxed hop was traced from end to end, in steps that move no atom by more than about 1 Å, so a short one may have no points but its ends and its top. No frequencies were calculated. Each energy is a single point on 29 k-points, with a search for lower electronic states, extrapolated from a smearing of 0.15 eV. There the program solves a few k-points and interpolates to the rest, and the search's trials take a coarser mesh. The other methods are such single points on r²SCAN's deciding structures, on 29 k-points, scaled to their own volume of Ru: PBEsol (360 eV, lengths × 0.9954) and RPBE (360 eV, lengths × 1.0116). Lengths, charges and moments are r²SCAN's. A route is a chain of hops that carries Ca on without end, at least partly along the named direction, and its migration barrier is its highest point over that defect's lowest form. A guest and its vacancy or extra atom travel together, within about half the cell's width, so routes on which they part are left out. Each activation energy counts from the lowest state in its own cell, so where the boundary binds the mover it can have a higher one than the crystal and still carry more. An activation energy adds the cost of forming that defect from the lowest state of Ca in the same cell, with the host's atoms taken from or given to the perfect crystal.", "known_errors": "In random cases without a gap, a second search, twice as hard and on another potential, changed the easiest direction's value by 0.03 eV on average (2% of the mean value), and by over 0.1 eV in 4 of 32, and the other direction's by 0.02 eV on average (1% of the mean value), and by over 0.1 eV in 3 of 32. In tests, mostly of metals' grain boundaries, a new search in a cell of about twice the area changed the easiest direction's value by 0.15 eV on average (8% of the mean value), and by over 0.1 eV in 7 of 12, and the other direction's by 0.13 eV on average (6% of the mean value), and by over 0.1 eV in 3 of 11. One ordered boundary or interface at 0 K isn't a real one, which is more disordered and has many routes.", "lab_check": "This sort missed its lab check, of activation energies in metals. Differences between guests in one metal were off by 0.41 eV, or 148% of their measured size. Differences between metals' self-diffusion were off by 0.50 eV, or 54% of their measured size. Most guests' measurements are of the triple product, which includes segregation, and were compared with the route's top over the guest in the perfect crystal. The median of three of our higher-energy boundaries stood for a polycrystal. Each was taken in its easiest direction, though a real polycrystal needs the harder ones too.", "clean_boundary": {"method": "r²SCAN", "crystal": "hcp", "disorientation_deg": 35.21, "energy_J_m2": 0.995, "excess_volume_A": 0.05, "work_of_separation_J_m2": 6.13, "roomiest_hole_radius_A": 1.89, "roomiest_hole_radius_in_the_bulk_A": 1.89, "repeat_in_coincidence_cells": 1, "found_by": "A search of 2,897 trials on interatomic potentials, ranked by the learned PET-MAD, varied the grains' slide, the boundary's number of atoms and its repeat, at the crystal's composition. r²SCAN relaxed the lowest candidates, and this is the lowest of those that ended soundly, or the simplest that ties with it."}, "in_the_perfect_crystal": [{"defect": "Ca on a site", "searched": {"PET-MAD": {"starts": 5, "forms": 1}, "r²SCAN": {"forms": 1}}, "forms": [{"form": "A", "Ca": {"neighbours_A": {"Ru": [2.74, 2.74, 2.74, 2.74, 2.74, 2.74, 2.78, 2.78, 2.78, 2.78, 2.79, 2.79]}, "next_atom_beyond_those_A": 3.76, "Voronoi_volume_A3": 14.9, "from_the_nearest_Ru_site_A": 0.0, "Bader_charge_e": 1.14}, "over_the_lowest_form_eV": {"r²SCAN": 0.0}}], "lowest_form_over_the_lowest_state_of_Ca_here_eV": {"r²SCAN": 0.0, "PBEsol": 0.0, "RPBE": 0.0}}, {"defect": "Ca in place of Ru, with one Ru vacancy", "searched": {"PET-MAD": {"starts": 40, "forms": 9, "paths": 35}, "r²SCAN": {"forms": 4, "paths": 3, "further_tops_looked_at": 1}}, "forms": [{"form": "A", "Ca": {"neighbours_A": {"Ru": [2.62, 2.62, 2.63, 2.63, 2.82, 2.82, 2.91, 3.03, 3.03, 3.09, 3.09]}, "next_atom_beyond_those_A": 3.41, "Voronoi_volume_A3": 17.4, "from_the_nearest_Ru_site_A": 0.53, "Bader_charge_e": 1.17}, "emptiest_Ru_site_before_it_was_emptied": {"neighbours_A": {"Ru": [2.64, 2.64, 2.64, 2.64, 2.64, 2.64, 2.7, 2.7, 2.7, 2.7, 2.7, 2.7]}, "next_atom_beyond_those_A": 3.78, "Voronoi_volume_A3": 13.5}, "nearest_atom_to_that_site_now_A": 2.11, "Ca_to_that_A": 2.11, "over_the_lowest_form_eV": {"r²SCAN": 0.0}}, {"form": "B", "Ca": {"neighbours_A": {"Ru": [2.63, 2.63, 2.66, 2.67, 2.76, 2.76, 2.94, 2.94, 2.97, 2.99, 3.18]}, "next_atom_beyond_those_A": 3.42, "Voronoi_volume_A3": 17.1, "from_the_nearest_Ru_site_A": 0.45, "Bader_charge_e": 1.17}, "emptiest_Ru_site_before_it_was_emptied": {"neighbours_A": {"Ru": [2.64, 2.64, 2.64, 2.64, 2.64, 2.64, 2.7, 2.7, 2.7, 2.7, 2.7, 2.7]}, "next_atom_beyond_those_A": 3.78, "Voronoi_volume_A3": 13.5}, "nearest_atom_to_that_site_now_A": 2.25, "Ca_to_that_A": 2.25, "over_the_lowest_form_eV": {"r²SCAN": 0.14}}, {"form": "C", "Ca": {"neighbours_A": {"Ru": [2.74, 2.74, 2.74, 2.74, 2.74, 2.75, 2.78, 2.78, 2.79, 2.79, 2.79, 2.79]}, "next_atom_beyond_those_A": 3.75, "Voronoi_volume_A3": 14.9, "from_the_nearest_Ru_site_A": 0.01, "Bader_charge_e": 1.14}, "emptiest_Ru_site_before_it_was_emptied": {"neighbours_A": {"Ru": [2.64, 2.64, 2.64, 2.64, 2.64, 2.64, 2.7, 2.7, 2.7, 2.7, 2.7, 2.7]}, "next_atom_beyond_those_A": 3.78, "Voronoi_volume_A3": 13.5}, "nearest_atom_to_that_site_now_A": 2.61, "Ca_to_that_A": 4.67, "over_the_lowest_form_eV": {"r²SCAN": 0.77}}], "lowest_form_over_the_lowest_state_of_Ca_here_eV": {"r²SCAN": 1.99, "PBEsol": 2.18, "RPBE": 1.84}, "main_hops": [{"hop": 1, "between_forms": ["B", "B"], "atoms_that_move_A": [["Ca", 1.8]], "Ca_at_the_top": {"neighbours_A": {"Ru": [2.5, 2.52, 2.53, 2.59, 2.96, 2.97, 2.97, 2.97]}, "next_atom_beyond_those_A": 3.5, "Voronoi_volume_A3": 18.1, "Bader_charge_e": 1.16}, "top_over_its_two_ends_eV": {"r²SCAN": [0.23, 0.23]}, "top_over_the_lowest_form_eV": {"r²SCAN": 0.37}}, {"hop": 2, "between_forms": ["B", "one that isn't listed"], "atoms_that_move_A": [["Ru", 2.57]], "Ru_at_the_top": {"neighbours_A": {"Ru": [2.39, 2.44, 2.44, 2.55, 2.78, 2.78, 2.85, 2.85]}, "next_atom_beyond_those_A": 3.26, "Voronoi_volume_A3": 16.6, "Bader_charge_e": 0.0}, "top_over_the_lowest_form_eV": {"r²SCAN": 2.34}}, {"hop": 3, "between_forms": ["B", "C"], "atoms_that_move_A": [["Ru", 2.59]], "Ru_at_the_top": {"neighbours_A": {"Ru": [2.39, 2.44, 2.44, 2.57]}, "next_atom_beyond_those_A": 2.83, "Voronoi_volume_A3": 16.8, "Bader_charge_e": 0.01}, "top_over_its_two_ends_eV": {"r²SCAN": [2.2, 1.57]}, "top_over_the_lowest_form_eV": {"r²SCAN": 2.34}}], "lowest_route_in_any_direction": {"hops_in_a_repeat": 6, "repeat_A": 2.7, "highest_hop": 3, "migration_barrier_eV": {"r²SCAN": 2.34, "PBEsol": 2.44, "RPBE": 2.18}}}, {"defect": "Ca as an interstitial, or on a site beside an interstitial Ru atom", "not_calculated": "The learned potential put this defect's forms, and any routes that it found, over 1 eV above another's."}], "at_the_boundary": [{"defect": "Ca on a site", "searched": {"PET-MAD": {"starts": 23, "forms": 7}, "r²SCAN": {"forms": 3}}, "forms": [{"form": "A", "Ca": {"height_A": 1.23, "neighbours_A": {"Ru": [2.62, 2.68, 2.68, 2.69, 2.76, 2.79, 2.81, 2.82, 2.86, 2.87, 2.96, 3.1, 3.23]}, "next_atom_beyond_those_A": 3.8, "Voronoi_volume_A3": 15.3, "from_the_nearest_Ru_site_A": 0.13, "Bader_charge_e": 1.14}, "over_the_lowest_form_eV": {"r²SCAN": 0.0}}, {"form": "B", "Ca": {"height_A": 0.6, "neighbours_A": {"Ru": [2.6, 2.68, 2.68, 2.71, 2.76, 2.78, 2.79, 2.8, 2.85, 2.87, 2.98, 3.08, 3.26]}, "next_atom_beyond_those_A": 3.78, "Voronoi_volume_A3": 15.2, "from_the_nearest_Ru_site_A": 0.13, "Bader_charge_e": 1.14}, "over_the_lowest_form_eV": {"r²SCAN": 0.08}}], "lowest_form_over_the_lowest_state_of_Ca_here_eV": {"r²SCAN": 0.0, "PBEsol": 0.0, "RPBE": 0.0}}, {"defect": "Ca in place of Ru, with one Ru vacancy", "searched": {"PET-MAD": {"starts": 267, "forms": 233, "paths": 1018}, "r²SCAN": {"forms": 23, "paths": 22, "further_tops_looked_at": 26}}, "forms": [{"form": "A", "Ca": {"height_A": 0.0, "neighbours_A": {"Ru": [2.56, 2.63, 2.63, 2.85, 2.85, 3.06, 3.07, 3.1, 3.1]}, "next_atom_beyond_those_A": 3.28, "Voronoi_volume_A3": 18.5, "from_the_nearest_Ru_site_A": 1.26, "Bader_charge_e": 1.22}, "emptiest_Ru_site_before_it_was_emptied": {"height_A": 0.72, "neighbours_A": {"Ru": [2.52, 2.57, 2.61, 2.64, 2.65, 2.65, 2.66, 2.67, 2.7, 2.72, 2.99, 3.11]}, "next_atom_beyond_those_A": 3.41, "Voronoi_volume_A3": 13.7}, "nearest_atom_to_that_site_now_A": 1.26, "Ca_to_that_A": 1.26, "over_the_lowest_form_eV": {"r²SCAN": 0.0}}, {"form": "B", "Ca": {"height_A": 0.94, "neighbours_A": {"Ru": [2.54, 2.58, 2.67, 2.69, 2.81, 3.07, 3.08]}, "next_atom_beyond_those_A": 3.22, "Voronoi_volume_A3": 18.4, "from_the_nearest_Ru_site_A": 1.25, "Bader_charge_e": 1.2}, "emptiest_Ru_site_before_it_was_emptied": {"height_A": 1.34, "neighbours_A": {"Ru": [2.57, 2.58, 2.58, 2.63, 2.67, 2.67, 2.68, 2.69, 2.69, 2.7, 2.85, 3.11]}, "next_atom_beyond_those_A": 3.41, "Voronoi_volume_A3": 13.7}, "nearest_atom_to_that_site_now_A": 1.33, "Ca_to_that_A": 1.33, "over_the_lowest_form_eV": {"r²SCAN": 0.24}}, {"form": "C", "Ca": {"height_A": 0.09, "neighbours_A": {"Ru": [2.57, 2.6, 2.67, 2.72, 2.75, 2.82, 2.9, 2.95, 3.04, 3.11, 3.18]}, "next_atom_beyond_those_A": 3.3, "Voronoi_volume_A3": 17.2, "from_the_nearest_Ru_site_A": 0.46, "Bader_charge_e": 1.16}, "emptiest_Ru_site_before_it_was_emptied": {"height_A": 0.72, "neighbours_A": {"Ru": [2.52, 2.57, 2.61, 2.64, 2.65, 2.65, 2.66, 2.67, 2.7, 2.72, 2.99, 3.11]}, "next_atom_beyond_those_A": 3.41, "Voronoi_volume_A3": 13.7}, "nearest_atom_to_that_site_now_A": 2.19, "Ca_to_that_A": 2.19, "over_the_lowest_form_eV": {"r²SCAN": 1.04}}, {"form": "D", "Ca": {"height_A": 1.17, "neighbours_A": {"Ru": [2.63, 2.65, 2.67, 2.69, 2.71, 2.84, 2.85, 2.85, 2.91, 3.02, 3.07, 3.18]}, "next_atom_beyond_those_A": 3.79, "Voronoi_volume_A3": 16.3, "from_the_nearest_Ru_site_A": 0.24, "Bader_charge_e": 1.14}, "emptiest_Ru_site_before_it_was_emptied": {"height_A": 0.0, "neighbours_A": {"Ru": [2.58, 2.58, 2.61, 2.61, 2.65, 2.65, 2.71, 2.71, 2.78, 2.78, 2.85, 2.85]}, "next_atom_beyond_those_A": 3.63, "Voronoi_volume_A3": 13.7}, "nearest_atom_to_that_site_now_A": 2.46, "Ca_to_that_A": 2.62, "over_the_lowest_form_eV": {"r²SCAN": 1.29}}, {"form": "E", "Ca": {"height_A": 0.1, "neighbours_A": {"Ru": [2.59, 2.68, 2.68, 2.73, 2.73, 2.75, 2.76, 2.78, 2.88, 2.97, 3.15]}, "next_atom_beyond_those_A": 3.58, "Voronoi_volume_A3": 16.2, "from_the_nearest_Ru_site_A": 0.21, "Bader_charge_e": 1.13}, "emptiest_Ru_site_before_it_was_emptied": {"height_A": 1.34, "neighbours_A": {"Ru": [2.57, 2.58, 2.58, 2.63, 2.67, 2.67, 2.68, 2.69, 2.69, 2.7, 2.85, 3.11]}, "next_atom_beyond_those_A": 3.41, "Voronoi_volume_A3": 13.7}, "nearest_atom_to_that_site_now_A": 2.48, "Ca_to_that_A": 2.64, "over_the_lowest_form_eV": {"r²SCAN": 1.54}}, {"form": "F", "Ca": {"height_A": 0.63, "neighbours_A": {"Ru": [2.61, 2.68, 2.69, 2.73, 2.75, 2.76, 2.77, 2.82, 2.83, 2.9, 2.96, 3.03, 3.35]}, "next_atom_beyond_those_A": 3.75, "Voronoi_volume_A3": 15.2, "from_the_nearest_Ru_site_A": 0.11, "Bader_charge_e": 1.14}, "emptiest_Ru_site_before_it_was_emptied": {"height_A": 2.61, "neighbours_A": {"Ru": [2.62, 2.62, 2.64, 2.64, 2.65, 2.66, 2.67, 2.69, 2.7, 2.71, 2.72, 2.73]}, "next_atom_beyond_those_A": 3.72, "Voronoi_volume_A3": 13.4}, "nearest_atom_to_that_site_now_A": 2.49, "Ca_to_that_A": 4.53, "over_the_lowest_form_eV": {"r²SCAN": 1.87}}], "lowest_form_over_the_lowest_state_of_Ca_here_eV": {"r²SCAN": 0.6, "PBEsol": 0.76, "RPBE": 0.54}, "main_hops": [{"hop": 1, "between_forms": ["E", "D"], "atoms_that_move_A": [["Ca", 2.41]], "Ca_at_the_top": {"height_A": 0.57, "neighbours_A": {"Ru": [2.39, 2.53, 2.54, 2.58, 2.81]}, "next_atom_beyond_those_A": 3.12, "Voronoi_volume_A3": 18.3, "Bader_charge_e": 1.14}, "top_over_its_two_ends_eV": {"r²SCAN": [0.54, 0.79]}, "top_over_the_lowest_form_eV": {"r²SCAN": 2.08}}, {"hop": 2, "between_forms": ["E", "C"], "atoms_that_move_A": [["Ru", 2.7]], "Ru_at_the_top": {"height_A": 0.99, "neighbours_A": {"Ru": [2.35, 2.56, 2.67, 2.68, 2.93, 2.95, 2.98], "Ca": [2.6]}, "next_atom_beyond_those_A": 3.14, "Voronoi_volume_A3": 17.1, "Bader_charge_e": -0.09}, "top_over_its_two_ends_eV": {"r²SCAN": [0.93, 1.42]}, "top_over_the_lowest_form_eV": {"r²SCAN": 2.47}}, {"hop": 3, "between_forms": ["C", "C"], "atoms_that_move_A": [["Ru", 2.7]], "Ru_at_the_top": {"height_A": 0.0, "neighbours_A": {"Ru": [2.5, 2.5, 2.52, 2.52, 2.71, 2.72], "Ca": [2.64]}, "next_atom_beyond_those_A": 3.32, "Voronoi_volume_A3": 17.1, "Bader_charge_e": -0.06}, "top_over_its_two_ends_eV": {"r²SCAN": [1.48, 1.48]}, "top_over_the_lowest_form_eV": {"r²SCAN": 2.52}}, {"hop": 4, "between_forms": ["one that isn't listed", "one that isn't listed"], "atoms_that_move_A": [["Ru", 2.79]], "Ru_at_the_top": {"height_A": 0.7, "neighbours_A": {"Ru": [2.45, 2.45, 2.6, 2.61, 2.65, 2.79], "Ca": [2.62]}, "next_atom_beyond_those_A": 3.15, "Voronoi_volume_A3": 16.9, "Bader_charge_e": -0.07}, "top_over_the_lowest_form_eV": {"r²SCAN": 2.55}}, {"hop": 5, "between_forms": ["F", "B"], "atoms_that_move_A": [["Ru", 2.49], ["Ca", 1.23]], "Ca_at_the_top": {"height_A": 0.75, "neighbours_A": {"Ru": [2.65, 2.7, 2.73, 2.76, 2.81, 2.84, 2.86, 2.89, 2.92, 2.95, 3.06, 3.09]}, "next_atom_beyond_those_A": 3.51, "Voronoi_volume_A3": 16.4, "Bader_charge_e": 1.18}, "top_over_its_two_ends_eV": {"r²SCAN": [0.74, 2.37]}, "top_over_the_lowest_form_eV": {"r²SCAN": 2.61}}], "lowest_route_along_[1-100]": {"hops_in_a_repeat": 18, "repeat_A": {"[1-100]": 4.68, "[11-2-6]": 0.0}, "highest_hop": 3, "migration_barrier_eV": {"r²SCAN": 2.52, "PBEsol": 2.57, "RPBE": 2.37}}, "lowest_route_along_[11-2-6]": {"hops_in_a_repeat": 17, "repeat_A": {"[1-100]": 2.34, "[11-2-6]": 4.47}, "highest_hop": 5, "migration_barrier_eV": {"r²SCAN": 2.61, "PBEsol": 2.8, "RPBE": 2.46}}}, {"defect": "Ca as an interstitial, or on a site beside an interstitial Ru atom", "not_calculated": "The learned potential put this defect's forms, and any routes that it found, over 1 eV above another's."}], "result": {"in the perfect crystal": {"carried_in_r²SCAN_by": "Ca in place of Ru, with one Ru vacancy", "activation_energy_eV": {"r²SCAN": 4.33, "PBEsol": 4.62, "RPBE": 4.02}}, "along [1-100]": {"carried_in_r²SCAN_by": "Ca in place of Ru, with one Ru vacancy", "activation_energy_eV": {"r²SCAN": 3.13, "PBEsol": 3.33, "RPBE": 2.9}}, "along [11-2-6]": {"carried_in_r²SCAN_by": "Ca in place of Ru, with one Ru vacancy", "activation_energy_eV": {"r²SCAN": 3.21, "PBEsol": 3.55, "RPBE": 3.0}}, "easiest_top_over_the_lowest_state_in_the_perfect_crystal_eV": {"r²SCAN": 2.3, "PBEsol": 2.49, "RPBE": 2.13}, "easiest_direction_less_the_perfect_crystal_eV": {"r²SCAN": -1.21, "PBEsol": -1.29, "RPBE": -1.12}, "with_the_segregation_energy_counted": {"about": "That difference plus the segregation energy is the change in the activation energy of the flux of Ca, while it's dilute and in equilibrium with the perfect crystal. A strongly bound one soon fills its sites, and then gains less.", "easiest_direction_less_the_perfect_crystal_eV": {"r²SCAN": -2.03, "PBEsol": -2.14, "RPBE": -1.89}, "agreement": "The methods agree on the sign. In r²SCAN, PBEsol and RPBE that flux has a lower activation energy along the boundary. They span 0.25 eV, or 12% of the largest."}, "log10_rates": {"about": "The common logarithm of (kT/h) exp(−E/kT), per second, with that activation energy as E. The prefactor is assumed, and entropies and correlation are left out, so it may be off by a few powers of ten.", "at_100_C": {"easiest direction": {"r²SCAN": -29.4, "PBEsol": -32.1, "RPBE": -26.3, "spread": 5.8}, "perfect crystal": {"r²SCAN": -45.6, "PBEsol": -49.5, "RPBE": -41.4, "spread": 8.1}}, "at_400_C": {"easiest direction": {"r²SCAN": -10.3, "PBEsol": -11.8, "RPBE": -8.6, "spread": 3.2}, "perfect crystal": {"r²SCAN": -19.3, "PBEsol": -21.4, "RPBE": -17.0, "spread": 4.4}}}}, "structures": {"of": "Ca in place of Ru, with one Ru vacancy, at the boundary, relaxed in r²SCAN", "cell_A": [[9.3673, 0.0, 0.0], [-4.6836, 8.9433, 0.0], [0.0, 0.0, 25.8807]], "boundary_at_z_A": 12.94, "symbols": "Ru Ru Ru Ru Ru Ru Ru Ru Ru Ru Ru Ru Ru Ru Ru Ru Ru Ru Ru Ru Ru Ru Ru Ru Ru Ru Ru Ru Ru Ru Ru Ru Ru Ru Ru Ru Ru Ru Ru Ru Ru Ru Ru Ru Ru Ru Ru Ru Ru Ru Ru Ru Ru Ru Ru Ru Ru Ru Ru Ru Ru Ru Ru Ru Ru Ru Ru Ru Ru Ru Ru Ru Ru Ru Ru Ru Ru Ru Ru Ru Ru Ru Ru Ru Ru Ru Ru Ru Ru Ru Ru Ru Ru Ru Ru Ru Ru Ru Ru Ru Ru Ru Ru Ru Ru Ru Ru Ru Ru Ru Ru Ru Ru Ru Ru Ru Ru Ru Ru Ru Ru Ru Ru Ru Ru Ru Ru Ru Ru Ru Ru Ru Ru Ru Ru Ru Ru Ru Ru Ru Ru Ru Ru Ru Ru Ru Ru Ru Ru Ru Ru Ru Ru Ru Ru Ru Ru Ru Ca", "lowest_form_A": [[2.34, 2.52, 0.0], [1.03, 0.38, 0.72], [0.16, 2.82, 1.34], [3.35, 0.81, 1.94], [1.33, 0.81, 23.94], [-0.16, 2.82, 24.54], [3.65, 0.38, 25.16], [0.0, 6.99, 0.0], [-1.31, 4.85, 0.72], [-2.18, 7.29, 1.34], [1.01, 5.28, 1.94], [-1.01, 5.28, 23.94], [-2.5, 7.29, 24.54], [1.31, 4.85, 25.16], [7.02, 2.52, 0.0], [5.72, 0.38, 0.72], [4.84, 2.82, 1.34], [8.03, 0.81, 1.94], [6.02, 0.81, 23.94], [4.53, 2.82, 24.54], [8.33, 0.38, 25.16], [4.68, 6.99, 0.0], [3.38, 4.85, 0.72], [2.5, 7.29, 1.34], [5.69, 5.28, 1.94], [3.68, 5.28, 23.94], [2.18, 7.29, 24.54], [5.99, 4.85, 25.16], [2.49, 3.23, 2.61], [0.96, 1.2, 3.25], [0.17, 3.65, 3.88], [3.29, 1.62, 4.54], [2.5, 4.06, 5.18], [0.94, 2.03, 5.83], [2.49, -0.0, 6.47], [3.27, 2.44, 7.1], [0.15, 0.4, 7.74], [0.92, 2.85, 8.39], [2.49, 0.81, 9.05], [-1.42, 3.27, 9.7], [0.12, 1.26, 10.31], [0.93, 3.67, 11.01], [2.49, 1.66, 11.61], [-0.06, 2.0, 12.92], [1.3, 4.1, 13.65], [2.19, 1.67, 14.27], [-0.86, 3.63, 15.06], [-0.12, 1.21, 15.57], [1.44, 3.26, 16.19], [2.19, 0.81, 16.83], [-0.91, 2.84, 17.5], [-0.15, 0.39, 18.13], [1.41, 2.44, 18.78], [2.19, -0.0, 19.41], [-0.94, 2.03, 20.06], [2.18, 4.07, 20.7], [1.39, 1.62, 21.34], [-0.17, 3.65, 22.0], [3.72, 1.2, 22.63], [2.19, 3.22, 23.28], [0.15, 7.7, 2.6], [-1.38, 5.67, 3.25], [-2.17, 8.12, 3.88], [0.95, 6.09, 4.54], [0.16, 8.53, 5.19], [-1.4, 6.5, 5.83], [0.15, 4.47, 6.47], [0.94, 6.9, 7.11], [-2.2, 4.88, 7.75], [-1.41, 7.31, 8.41], [0.14, 5.26, 9.07], [-3.75, 7.75, 9.68], [-2.23, 5.72, 10.35], [-1.37, 8.13, 11.0], [0.07, 6.07, 11.64], [-3.71, 8.65, 12.18], [-2.34, 6.66, 12.94], [-0.98, 8.65, 13.7], [-0.15, 6.14, 14.28], [-3.32, 8.13, 14.88], [-2.46, 5.72, 15.53], [-0.94, 7.75, 16.2], [-0.13, 5.31, 16.86], [-3.27, 7.31, 17.47], [-2.49, 4.88, 18.13], [-0.94, 6.91, 18.78], [-0.15, 4.47, 19.42], [-3.29, 6.5, 20.05], [-0.16, 8.54, 20.7], [-0.95, 6.1, 21.34], [-2.52, 8.12, 22.0], [1.38, 5.67, 22.63], [-0.15, 7.7, 23.28], [7.17, 3.23, 2.61], [5.64, 1.2, 3.25], [4.86, 3.65, 3.88], [7.97, 1.62, 4.54], [7.19, 4.06, 5.19], [5.62, 2.03, 5.82], [7.18, 0.0, 6.46], [7.95, 2.44, 7.13], [4.83, 0.39, 7.75], [5.59, 2.84, 8.38], [7.17, 0.81, 9.04], [3.25, 3.26, 9.69], [4.8, 1.21, 10.31], [5.54, 3.63, 10.82], [7.16, 1.58, 11.6], [3.38, 4.1, 12.23], [4.74, 2.0, 12.96], [6.88, 1.58, 14.28], [3.75, 3.67, 14.87], [4.57, 1.26, 15.57], [6.1, 3.27, 16.18], [6.88, 0.81, 16.84], [3.76, 2.85, 17.49], [4.54, 0.4, 18.14], [6.1, 2.44, 18.75], [6.87, 0.0, 19.42], [3.74, 2.03, 20.05], [6.86, 4.06, 20.69], [6.08, 1.62, 21.34], [4.51, 3.65, 22.0], [8.41, 1.2, 22.63], [6.88, 3.22, 23.27], [4.83, 7.7, 2.6], [3.3, 5.67, 3.25], [2.51, 8.12, 3.88], [5.63, 6.1, 4.54], [4.84, 8.54, 5.18], [3.28, 6.51, 5.83], [4.83, 4.47, 6.46], [5.62, 6.91, 7.1], [2.48, 4.88, 7.74], [3.26, 7.31, 8.4], [4.81, 5.32, 9.02], [0.92, 7.71, 9.71], [2.46, 5.71, 10.34], [3.32, 8.13, 10.98], [4.83, 6.14, 11.6], [0.99, 8.54, 12.21], [2.34, 6.42, 12.94], [3.7, 8.54, 13.68], [4.61, 6.07, 14.24], [1.36, 8.13, 14.9], [2.22, 5.71, 15.54], [3.76, 7.71, 16.17], [4.54, 5.26, 16.82], [1.42, 7.31, 17.48], [2.2, 4.88, 18.14], [3.75, 6.9, 18.77], [4.53, 4.47, 19.41], [1.4, 6.51, 20.05], [4.52, 8.53, 20.7], [3.74, 6.09, 21.34], [2.17, 8.12, 22.0], [6.06, 5.67, 22.63], [4.54, 7.7, 23.28], [-2.35, 4.09, 12.94]], "top_of_the_easiest_route_A": [[2.34, 2.52, 0.0], [1.03, 0.38, 0.72], [0.16, 2.82, 1.34], [3.35, 0.81, 1.94], [1.33, 0.81, 23.94], [-0.16, 2.82, 24.54], [3.65, 0.38, 25.16], [0.0, 6.99, 0.0], [-1.31, 4.85, 0.72], [-2.18, 7.29, 1.34], [1.01, 5.28, 1.94], [-1.01, 5.28, 23.94], [-2.5, 7.29, 24.54], [1.31, 4.85, 25.16], [7.02, 2.52, 0.0], [5.72, 0.38, 0.72], [4.84, 2.82, 1.34], [8.03, 0.81, 1.94], [6.02, 0.81, 23.94], [4.53, 2.82, 24.54], [8.33, 0.38, 25.16], [4.68, 6.99, 0.0], [3.38, 4.85, 0.72], [2.5, 7.29, 1.34], [5.69, 5.28, 1.94], [3.68, 5.28, 23.94], [2.18, 7.29, 24.54], [5.99, 4.85, 25.16], [2.49, 3.23, 2.6], [0.97, 1.2, 3.25], [0.18, 3.65, 3.88], [3.3, 1.62, 4.54], [2.51, 4.06, 5.18], [0.96, 2.03, 5.82], [2.51, -0.0, 6.46], [3.3, 2.43, 7.1], [0.17, 0.41, 7.75], [0.95, 2.85, 8.39], [2.5, 0.79, 9.05], [-1.38, 3.27, 9.71], [0.17, 1.2, 10.27], [1.01, 3.68, 10.96], [2.52, 1.56, 11.58], [-1.35, 4.2, 12.19], [1.35, 4.2, 13.69], [2.28, 1.67, 14.3], [-1.01, 3.68, 14.92], [-0.17, 1.2, 15.61], [1.38, 3.27, 16.17], [2.18, 0.84, 16.87], [-0.95, 2.85, 17.49], [-0.17, 0.41, 18.13], [1.39, 2.44, 18.78], [2.17, -0.0, 19.42], [-0.96, 2.03, 20.06], [2.17, 4.06, 20.7], [1.38, 1.62, 21.34], [-0.18, 3.65, 22.0], [3.72, 1.2, 22.64], [2.19, 3.23, 23.28], [0.15, 7.7, 2.6], [-1.38, 5.67, 3.25], [-2.16, 8.12, 3.89], [0.96, 6.09, 4.54], [0.17, 8.54, 5.18], [-1.39, 6.5, 5.83], [0.17, 4.47, 6.46], [0.95, 6.91, 7.1], [-2.17, 4.87, 7.76], [-1.39, 7.31, 8.39], [0.16, 5.29, 9.05], [-3.73, 7.72, 9.69], [-2.19, 5.73, 10.32], [-1.36, 8.1, 11.01], [0.23, 6.1, 11.63], [-2.5, 6.56, 12.98], [-1.01, 8.57, 13.65], [-0.24, 6.1, 14.25], [-3.25, 8.14, 15.01], [-2.46, 5.71, 15.58], [-0.93, 7.74, 16.18], [-0.16, 5.29, 16.83], [-3.28, 7.32, 17.49], [-2.52, 4.86, 18.14], [-0.96, 6.91, 18.78], [-0.17, 4.47, 19.42], [-3.3, 6.5, 20.06], [-0.17, 8.54, 20.7], [-0.96, 6.09, 21.34], [-2.52, 8.13, 22.0], [1.38, 5.67, 22.63], [-0.15, 7.7, 23.28], [7.18, 3.23, 2.6], [5.65, 1.2, 3.24], [4.86, 3.65, 3.88], [7.98, 1.62, 4.54], [7.2, 4.07, 5.18], [5.64, 2.04, 5.82], [7.19, -0.0, 6.46], [7.98, 2.44, 7.1], [4.85, 0.41, 7.74], [5.63, 2.85, 8.4], [7.18, 0.84, 9.01], [3.28, 3.24, 9.7], [4.82, 1.25, 10.34], [5.67, 3.68, 10.98], [7.08, 1.67, 11.58], [3.31, 4.07, 12.19], [4.68, 1.98, 12.94], [6.06, 4.06, 13.69], [6.85, 1.56, 14.3], [3.7, 3.68, 14.9], [4.54, 1.24, 15.54], [6.08, 3.24, 16.18], [6.86, 0.79, 16.83], [3.74, 2.85, 17.48], [4.52, 0.41, 18.14], [6.07, 2.43, 18.78], [6.86, -0.0, 19.42], [3.72, 2.04, 20.06], [6.85, 4.06, 20.7], [6.07, 1.62, 21.35], [4.5, 3.65, 22.0], [8.4, 1.2, 22.63], [6.87, 3.23, 23.28], [4.83, 7.7, 2.6], [3.31, 5.67, 3.25], [2.52, 8.13, 3.88], [5.64, 6.09, 4.53], [4.86, 8.53, 5.19], [3.3, 6.5, 5.82], [4.85, 4.47, 6.46], [5.63, 6.92, 7.13], [2.51, 4.87, 7.74], [3.28, 7.32, 8.39], [4.85, 5.28, 9.05], [0.93, 7.74, 9.7], [2.46, 5.71, 10.3], [3.24, 8.14, 10.87], [4.74, 6.08, 11.58], [1.01, 8.57, 12.23], [2.5, 6.56, 12.9], [4.68, 8.17, 12.94], [4.62, 6.08, 14.3], [1.36, 8.1, 14.87], [2.19, 5.73, 15.56], [3.73, 7.72, 16.19], [4.51, 5.28, 16.83], [1.39, 7.31, 17.49], [2.17, 4.87, 18.12], [3.73, 6.92, 18.75], [4.51, 4.47, 19.42], [1.39, 6.5, 20.05], [4.51, 8.53, 20.7], [3.72, 6.09, 21.34], [2.16, 8.12, 21.99], [6.06, 5.67, 22.63], [4.53, 7.7, 23.28], [-0.0, 1.87, 12.94]]}, "run_times": ["search for forms and paths on the learned potential PET-MAD, 17 runs (95 to 160 atoms): 2 to 3,907 s each on 8 vCPUs (AMD EPYC, Intel Xeon).", "search for forms and paths on the learned potential PET-MAD, 2 runs (159 to 161 atoms): 2,798 to 8,903 s each on 16 vCPUs (Intel Xeon).", "force constants on the learned potential PET-MAD, from which DFT's optimiser starts, 17 runs (159 to 160 atoms): 50 to 252 s each on 8 vCPUs (AMD EPYC, Intel Xeon).", "r²SCAN relaxations of forms, paths and saddles in the DFT code, 21 runs (159 to 160 atoms): 17 to 156 s each on one H100.", "r²SCAN single point, with a search for lower electronic states, in the DFT code, 14 runs (159 to 160 atoms): 61 to 82 s each on one H100.", "PBEsol stresses of the perfect crystal, for its lattice, in the DFT code (2 atoms): 13 s on 16 vCPUs (AMD EPYC).", "PBEsol single point, with a search for lower electronic states, in the DFT code, 6 runs (159 to 160 atoms): 28 to 38 s each on one H100.", "RPBE stresses of the perfect crystal, for its lattice, in the DFT code (2 atoms): 13 s on 16 vCPUs (AMD EPYC).", "RPBE single point, with a search for lower electronic states, in the DFT code, 7 runs (159 to 160 atoms): 29 to 37 s each on one H100.", "PBEsol single point, with a search for lower electronic states, in the DFT code (160 atoms): 29 s on one H200.", "r²SCAN relaxations of forms, paths and saddles in the DFT code, 8 runs (95 to 96 atoms): 263 to 852 s each on 8 vCPUs (AMD EPYC 9755).", "r²SCAN single point, with a search for lower electronic states, in the DFT code, 8 runs (95 to 96 atoms): 676 to 1,363 s each on 8 vCPUs (AMD EPYC, AMD EPYC 9755).", "PBEsol single point, with a search for lower electronic states, in the DFT code, 5 runs (95 to 96 atoms): 238 to 610 s each on 8 vCPUs (AMD EPYC, AMD EPYC 9755).", "RPBE single point, with a search for lower electronic states, in the DFT code, 5 runs (95 to 96 atoms): 251 to 547 s each on 8 vCPUs (AMD EPYC, AMD EPYC 9755)."]}